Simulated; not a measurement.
{"property": "XPS core-level shifts at a defect", "host": "α-Al₂O₃", "formula": "Al2O3", "space_group": "R-3c", "defect": "F on a site of O next to Mg on a site of Al", "symbol": "F_O–Mg_Al(0)", "charge": 0, "series": ["Core-level shifts of F in α-Al₂O₃", "Core-level shifts of Mg in α-Al₂O₃", "Core-level shifts of the host's atoms around a guest on a site of O next to Mg on a site of Al in α-Al₂O₃"], "method": "Every value is calculated by DFT, and not measured, in the plane-wave PAW program VASP 6.6.1. The cell has 190 sites, on a lattice from r²SCAN in our DFT code, with one mean-value k-point, a cutoff of 410 eV and the PAW files Al_GW, F, Mg_GW and O. The start is the lowest state of this charge in an earlier search of many sites, shapes and spins, in r²SCAN and HSE06. Its relaxation is in the meta-GGA r²SCAN, as a closed shell. That state's bonds, charges and core levels are used to choose at most three atoms, within 5.5 Å of the defect. On that structure, r²SCAN, the screened hybrid HSE06 and the GGA PBEsol give each one's binding energy as the difference of two total energies (ΔSCF), without and with a whole core hole. Its electron leaves the cell, the valence electrons relax, and the atoms and the other core electrons are held. The hole has no spin, and there is no spin–orbit coupling. Such an energy holds a constant of the PAW file, so only its shift is given, from a reference in the same supercell. Our own code aligns each cell with the perfect one by its far atoms' core levels, and takes out the potential of a charged defect's images, as Kumagai and Oba's point charges (Phys. Rev. B 89, 195205) in the crystal's calculated static permittivity. Bader charges are from critic2, with the smooth valence density summed in the whole density's basins, so they can differ from all-electron ones. The warm-ups start from neutral atoms' density, which in a charged cell draws a harmless warning from VASP's mixer (BRMIX).", "definitions": "A positive shift is to a higher binding energy. It's that between two peaks of one sample, with one Fermi level, in the limit of few defects. A defect that moves the Fermi level also moves all the peaks together, which isn't counted. A charged defect's own potential is counted, with no screening by free carriers or by a nearby defect of the other sign. The initial-state part is from the Kohn–Sham core level in the ground state, and the screening part is the rest, which is negative where the electrons screen the hole better than at the reference. The final state is the one that an SCF with a closed shell reached, and there are no satellites, widths or intensities. Few atoms lie beside a dilute defect, so a shift doesn't show that its peak could be seen. A small v is a vacancy.", "lab_check": "This method missed its lab check, whose mark was a mean miss of 25%. On 36 shifts of a host's atom with one or two known bonds changed, r²SCAN's mean miss was 0.63 eV, or 56% of the measured shifts' mean size (59% in HSE06 and 52% in PBEsol). Of the 34 that were measured at 0.3 eV or more, it gave 33 the right sign and 1 almost no shift, but it gave the smaller shift of Si–H in silicon the wrong sign. All are lines of O, C, Si, Ge or As, so no metal's line was checked, and none was measured at a lone defect in a bulk crystal. They are of the same bond at a surface, at an interface or in a film, where its strain, screening and charge differ. Our shift was too large in 13 of the 14 where our defect was charged (mostly O–H), and too small in 15 of the 22 where it was neutral. On 6 shifts between two forms of a guest, mostly in heavily doped or implanted samples, r²SCAN's mean miss was 2.55 eV (89%), with every sign right. Most of that miss is from two shifts in SiO₂ between forms of opposite charge, which it made about 2.5 times too large.", "known_error": "In our tests in r²SCAN, a cell about twice as large moved 35 shifts at 16 charged defects by a mean 0.02 eV (1.5% of their mean size) and at most 0.08, and 12 shifts at 6 neutral ones by a mean 0.04 eV (6%) and at most 0.15, at a deep defect in silicon. A cutoff of 600 eV with harder PAW files for the light elements moved 20 shifts by a mean 0.01 eV (0.7%). Like atoms' core levels in the perfect cells differ by up to 0.04 eV, and mostly by under 0.01, so a shift of under 0.1 eV means little. Searching 61 defects again, with three times the random moves, found a lower state at 7 of their 183 stable charges (4%).", "notes": ["In our test on one pair of gas molecules, the frozen core of this PAW file for Mg made the Mg 2p shift 13% larger than all-electron ΔSCF's in PySCF."], "lines": [{"line": "F 1s", "atom": "F1", "which": "the defect's own F", "neighbours_in_r²SCAN": "3 Al at 1.88 to 2.17 Å and 1 Mg at 1.98 Å", "Bader_charge_in_r²SCAN_e": -0.92, "against": "the line of F_O(+1) in the same crystal", "shift_eV": {"r²SCAN": -0.47, "HSE06": -0.47, "PBEsol": -0.45}, "agreement_between_methods": "The three methods agree on the sign. They span 0.02 eV, or 4% of their mean size.", "parts_in_r²SCAN_eV": {"initial_state": -0.63, "screening": 0.16}, "alignment_and_images_included_in_r²SCAN_eV": -0.36, "reference_sites_in_r²SCAN": [{"neighbours": "4 Al at 1.94 to 2.18 Å", "Bader_charge_e": -0.94}]}, {"line": "Mg 2p", "atom": "Mg2", "which": "the defect's own Mg", "neighbours_in_r²SCAN": "5 O at 1.93 to 2.07 Å and 1 F at 1.98 Å", "Bader_charge_in_r²SCAN_e": 1.66, "against": "the line of Mg_Al(-1) in the same crystal", "shift_eV": {"r²SCAN": 0.85, "HSE06": 0.85, "PBEsol": 0.83}, "agreement_between_methods": "The three methods agree on the sign. They span 0.02 eV, or 2% of their mean size.", "parts_in_r²SCAN_eV": {"initial_state": 0.8, "screening": 0.05}, "alignment_and_images_included_in_r²SCAN_eV": 0.34, "reference_sites_in_r²SCAN": [{"neighbours": "6 O at 1.95 to 2.09 Å", "Bader_charge_e": 1.66}]}, {"line": "O 1s", "atom": "O4", "which": "the O whose bonds the defect changes most, or one of several such, which is on or near a site of its own, 1.9 Å from the nearest part of the defect", "neighbours_in_r²SCAN": "3 Al at 1.81 to 1.94 Å and 1 Mg at 1.93 Å", "Bader_charge_in_r²SCAN_e": -1.65, "against": "the line of O in the perfect crystal", "shift_eV": {"r²SCAN": -0.49, "HSE06": -0.5, "PBEsol": -0.47}, "agreement_between_methods": "The three methods agree on the sign. They span 0.03 eV, or 6% of their mean size.", "parts_in_r²SCAN_eV": {"initial_state": -0.61, "screening": 0.12}, "alignment_and_images_included_in_r²SCAN_eV": -0.02, "reference_sites_in_r²SCAN": [{"neighbours": "4 Al at 1.86 to 1.97 Å", "Bader_charge_e": -1.67}]}], "structure_in_r²SCAN": {"shape": "One F lies on a 4-fold site of O, with 3 Al at 1.88 to 2.17 Å and 1 Mg at 1.98 Å. One Mg lies on a 6-fold site of Al, with 5 O at 1.93 to 2.07 Å and 1 F at 1.98 Å. Those two atoms are 1.98 Å apart.", "largest_force_eV_per_Å": 0.03, "triplet_above_the_closed_shell_at_this_structure_and_k_point_eV": 7.48, "nearest_and_most_shifted_atoms": {"columns": "atom, x, y and z (Å from the defect's middle), Bader charge (e), and initial-state shift (eV; Al 2p, F 1s, Mg 2p and O 1s) from its own site in the perfect crystal, or for one of the defect's own atoms from its reference", "rows": ["F1 -0.455 0.762 -0.440 -0.92 -0.63", "Mg2 0.456 -0.761 0.440 +1.66 +0.80", "Al3 0.489 2.137 -1.315 +2.51 +0.37", "O4 -0.351 -2.291 -0.422 -1.65 -0.61", "O5 2.175 -0.571 -0.429 -1.65 -0.60", "O6 1.150 -2.028 1.848 -1.66 -0.53", "O7 1.173 0.586 1.818 -1.66 -0.48", "Al8 -2.037 0.682 -1.771 +2.51 +0.41", "O9 -1.094 -0.675 1.814 -1.66 -0.31", "Al10 -2.049 0.652 1.033 +2.50 +0.29", "O11 -2.672 1.905 -0.391 -1.67 +0.27", "O12 -1.039 2.040 -2.546 -1.67 +0.22", "O13 -2.648 -0.562 -0.377 -1.67 +0.31", "Al14 0.420 -0.706 3.069 +2.51 -0.18", "O15 1.145 0.797 -2.549 -1.67 +0.13", "O16 -1.229 2.132 1.753 -1.67 +0.16"]}, "references": {"F_O(+1)": "One F lies on a 4-fold site of O, with 4 Al at 1.94 to 2.18 Å.", "Mg_Al(-1)": "One Mg lies on a 6-fold site of Al, with 6 O at 1.95 to 2.09 Å."}, "primitive_cell_Å": ["-4.7596 0.0000 0.0000", "2.3798 -4.1219 0.0000", "-2.3798 1.3740 4.3321"], "supercell_matrix": [[-2, -3, -1], [0, 2, -1], [3, 0, -1]], "nearest_image_Å": 12.7}, "run_times": ["r²SCAN relaxation in VASP, with core levels and a triplet's single point, 3 runs (190 atoms): 535 to 739 s each on 16 vCPUs (AMD EPYC).", "r²SCAN relaxation of the perfect cell in VASP, with core levels and Bader charges (190 atoms): 284 s on 16 vCPUs (AMD EPYC).", "r²SCAN single point in VASP, and its Bader charges in critic2, 4 runs (190 atoms): 188 to 235 s each on 16 vCPUs (AMD EPYC, Intel Xeon).", "r²SCAN single points without a core hole and with each, in VASP, from a semilocal warm-up, 4 runs (190 atoms): 305 to 1,335 s each on 16 vCPUs (AMD EPYC, Intel Xeon).", "HSE06 single point without a core hole, in VASP, from a semilocal warm-up, 4 runs (190 atoms): 828 to 1,522 s each on 16 vCPUs (AMD EPYC, Intel Xeon).", "HSE06 single point with a core hole, in VASP, from a semilocal warm-up, 6 runs (190 atoms): 1,090 to 1,619 s each on 16 vCPUs (AMD EPYC, Intel Xeon).", "PBEsol single points without a core hole and with each, in VASP, from a semilocal warm-up, 4 runs (190 atoms): 228 to 372 s each on 16 vCPUs (AMD EPYC, Intel Xeon).", "PBEsol single point without a core hole, in VASP, from a semilocal warm-up (190 atoms): 63 s on 16 vCPUs (Intel Xeon)."]}